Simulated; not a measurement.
{"formula": "Pd4Au2Sn", "space_group": "P1", "property": "plasma frequency and Fermi velocity", "method": {"name": "r²SCAN", "program": "The DFT code and BoltzTraP2 26.3.1", "known_error": "In our tests on 28 metals, its plasma frequencies missed the measured ones by 13% in the median and were mostly too high, most of all in the magnets Fe and FeSn, at 1.7 and 2.6 times the measured."}, "notes": ["BoltzTraP2 interpolated the bands from 10166 irreducible k-points. The sums over the Fermi surface are at 300 K, without spin–orbit coupling. The plasma frequency is Drude's, unscreened. All electrons are taken to have one mean free path λ, which isn't calculated. Correlations that make electrons heavier are left out."], "structure": {"cell": {"a": 5.65, "b": 6.503, "c": 7.018, "alpha": 111.77, "beta": 92.68, "gamma": 104.11}, "sites": [["Pd", "1a", 0, 0, 0], ["Pd", "1a", 0.0279, 0.2784, 0.427], ["Pd", "1a", 0.1177, 0.5613, 0.8689], ["Pd", "1a", 0.3891, 0.7082, 0.5833], ["Pd", "1a", 0.5227, 0.2703, 0.4153], ["Pd", "1a", 0.62, 0.5612, 0.861], ["Pd", "1a", 0.6689, 0.8414, 0.2896], ["Pd", "1a", 0.8014, 0.4041, 0.1386], ["Au", "1a", 0.158, 0.8483, 0.2917], ["Au", "1a", 0.2561, 0.1409, 0.7121], ["Au", "1a", 0.7538, 0.1369, 0.7077], ["Au", "1a", 0.8863, 0.6933, 0.5765], ["Sn", "1a", 0.3108, 0.4367, 0.1623], ["Sn", "1a", 0.4972, 0.9635, 0.0017]], "relaxed_in": "r²SCAN", "starting_structure": "a calculated one from the Alexandria database"}, "values": {"plasma_frequency_eV": 4.34, "rms_fermi_velocity_1e5_m_per_s": 6.15, "resistivity_times_mean_free_path_1e-16_ohm_m2": 17.1, "lowest_plasma_frequency_eV": 3.73, "highest_plasma_frequency_eV": 5.14, "resistivity_times_mean_free_path_along_best_axis_1e-16_ohm_m2": 13.2, "resistivity_times_mean_free_path_along_worst_axis_1e-16_ohm_m2": 21.6}, "ground_state": {"method": "r²SCAN", "program": "dft", "energy_above_hull_meV_per_atom": 47, "magnetic_order": "none"}, "notes_on_the_results": {"notes": ["The plasma frequency is 5.14 eV at 17° from [111], 4.03 at 17° from c and 3.73 at 12° from [1−10], with a root mean square of 4.34. On their own k-mesh, these sums have 0.31 states per eV and atom at the Fermi level.", "The resistivity times λ is 13.2 × 10⁻¹⁶ Ω m² at 14° from [111], 18.8 at 19° from c and 21.6 at 13° from [1−10], with a harmonic mean of 17.1."]}, "run_times": {"this_property": ["r²SCAN single point with band energies, 26 runs (14 atoms, 210 k-points): from 62 s (bands at 320 k-points) to 4.4 min (bands at 782 k-points) on 16 vCPUs, summing to 62 min.", "BoltzTraP2, band interpolation and Boltzmann transport, 3 runs (14 atoms): from 5 s (5 bands, 163 irreducible k-points) to 11 s (6 bands, 1,234 irreducible k-points) on 4 vCPUs (AMD EPYC), summing to 23 s.", "BoltzTraP2, band interpolation and Boltzmann transport, 2 runs (14 atoms, 6 bands): 25 s (3,497 irreducible k-points) and 3.6 min (10,166 irreducible k-points) on 32 vCPUs (AMD EPYC).", "Together these used 19 vCPU-hours."]}}